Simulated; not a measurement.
{"formula": "BaSr2Y2Cu2PtO10", "space_group": "Cm", "property": "effective masses", "method": {"name": "r²SCAN without spin–orbit coupling or phonons, as the bare bands' conductivity masses, averaged over each edge's carriers at 300 K", "program": "The DFT code and BoltzTraP2 26.3.1", "known_error": "We have no test on magnets or on bands as narrow as its electrons' and holes', whose masses depend strongly on the functional, and whose real carriers often hop as small polarons."}, "notes": ["A carrier's mass is the harmonic mean over directions.", "The distance to the next band is the least at one k-point, among the states within 0.1 eV of the edge.", "A density-of-states mass is that of one band with both spins which would hold as many carriers.", "The moments are held in their order, which a real crystal may have lost at 300 K. Another order, even of nearly the same energy, can halve or double a heavy mass.", "Values are capped at 50 mₑ. A heavier mass is only rough, and the interpolation's noise can make it far too light.", "Coordinates of k are in the reciprocal axes of the conventional cell.", "The remaining notes are on the crystal's structure and ground state.", "r²SCAN binds monovalent Cu in oxides too weakly against divalent Cu and the metal, by about 0.1 eV for each Cu atom in our test against measurement. So it makes Cu₂O unstable against CuO and Cu, though the real one is stable.", "r²SCAN can choose the wrong magnetic order, or give one to a crystal that really has none."], "caution": "Some of these results are doubtful; see the notes after them.", "structure": {"cell": {"a": 12.286, "b": 5.685, "c": 7.358, "beta": 105.44}, "sites": [["Ba", "2a", -0.0008, 0, -0.0003], ["Sr", "2a", 0.1498, 0, 0.5272], ["Sr", "2a", 0.2979, 0, 0.0523], ["Y", "2a", 0.4597, 0, 0.6546], ["Y", "2a", 0.8386, 0, 0.4002], ["Cu", "2a", 0.5635, 0, 0.3302], ["Cu", "2a", 0.7353, 0, 0.7245], ["Pt", "2a", 0.6481, 0, 0.0279], ["O", "2a", 0.4771, 0, 0.9811], ["O", "2a", 0.8152, 0, 0.0732], ["O", "4b", 0.1328, 0.2703, 0.8111], ["O", "4b", 0.1695, 0.2706, 0.2458], ["O", "4b", 0.3246, 0.2637, 0.6464], ["O", "4b", 0.474, 0.2358, 0.4069]], "relaxed_in": "r²SCAN", "starting_structure": "a calculated one from the Materials Project"}, "values": {"electron_mass_mₑ": 12, "electron_masses_by_direction_mₑ": {"along b": 4.8, "along a": 21, "normal to the ab plane": "over 50"}, "electron_density_of_states_mass_mₑ": 10, "effective_density_of_conduction_states_at_300_K_per_cm3": 8e+20, "conduction_bottom_at": "near k = (0, 0.58, 0)", "distance_to_the_next_conduction_band_of_its_spin_eV": 0.92, "distance_to_the_conduction_bottom_of_the_other_spin_eV": 0.08, "hole_mass_mₑ": 5.9, "hole_masses_by_direction_mₑ": {"along b": 3.2, "at 6° from a": 5.6, "at 6° from the normal to the ab plane": 48}, "hole_density_of_states_mass_mₑ": 4.4, "effective_density_of_valence_states_at_300_K_per_cm3": 2.4e+20, "valence_top_at": "Γ", "distance_to_the_next_valence_band_of_its_spin_eV": 0.24, "distance_to_the_valence_top_of_the_other_spin_eV": 0.04}, "ground_state": {"method": "r²SCAN", "program": "dft", "energy_above_hull_meV_per_atom": 14, "magnetic_order": "ferrimagnetic"}, "notes_on_the_results": {"notes": ["Electrons, whose edge lies at a point near k = (0, 0.58, 0): 4.82 mₑ along b, 20.9 along a and 500 normal to the ab plane, with a harmonic mean of 11.7. Their density-of-states mass, that of one band with both spins which would hold as many carriers as all their valleys do, is 10.1 mₑ. At the edge's own wavevector, the next band of its spin lies 1.44 eV higher. Among the states within 0.1 eV of the edge, that vertical distance falls to about 0.92 eV. The other spin's edge lies about 0.08 eV higher.", "The gap of these bands, 1.43 eV, is well under HSE06's, 3.51, but HSE06 can overstate the gaps of such compounds, so either may be the nearer.", "The remaining notes are on the crystal's structure and ground state.", "Its opposed Cu moments are equal, as in an antiferromagnet, and it counts as ferrimagnetic only because no symmetry relates their sites.", "Without a U, the gap in r²SCAN of a compound with moments on an open d shell can be several times too narrow."]}, "run_times": {"this_property": ["r²SCAN single point with band energies, 5 runs (18 atoms, 240 k-points, spin-polarised): from 34 s (bands at 1 k-point) to 1.9 min (bands at 320 k-points) on 16 vCPUs (AMD EPYC), summing to 6.7 min.", "BoltzTraP2, band interpolation and Boltzmann transport (18 atoms, 8 bands, 326 irreducible k-points): 5 s on 4 vCPUs (AMD EPYC).", "Together these used 1.8 vCPU-hours."]}}